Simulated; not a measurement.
{"formula": "LaBi2TaO7", "space_group": "Imma", "property": "infrared spectrum", "method": {"name": "r²SCAN, from the harmonic vibrations at Γ and the Born charges", "program": "dft", "known_error": "In our tests of r²SCAN on 200 measured infrared and Raman lines of 41 crystals, half of the frequencies were within 1.6% and nine in ten within 7%, soft ones worst, but no intensity was compared with a measurement."}, "notes": ["By symmetry, the optical modes are 6Ag + 3B1g + 6B2g + 6B3g, seen in Raman spectra alone; 13B1u + 11B2u + 11B3u, seen in infrared spectra alone; and 7Au, seen in neither.", "Only a few kinds of bond are examined in naming a mode's motion, so it may also stretch others.", "The lines are at their harmonic, transverse frequencies, and a negative one is imaginary. Stability away from Γ wasn't calculated. Intensities are areas, averaged over directions and for a mole of the formula as it's written. A relative one has the largest as 100, and is null where symmetry forbids the line. Brackets give the direction of the field that is absorbed. Only the main shares of the kinetic energy are given.", "The values leave out spin–orbit coupling.", "The remaining notes are on the crystal's structure and ground state.", "With spin–orbit coupling a gap in r²SCAN is usually too narrow, so it needn't be nearer the real one than the gap without."], "caution": "Some of these results are doubtful; see the notes after them.", "values": {"infrared_active_lines": 35, "strongest_line_cm-1": null, "as_calculated_for_the_unstable_structure": {"strongest_line_cm-1": 205, "its_intensity_km_per_mol": 1809, "total_intensity_km_per_mol": 17032, "highest_polar_longitudinal_frequency_cm-1": 700, "lines": [{"frequency_cm-1": -166, "symmetry": "B2u (∥ b)", "relative_intensity": 0, "raman_active": false, "kinetic_energy": "O 80%, Bi 20%"}, {"frequency_cm-1": -159, "symmetry": "B1u (∥ c)", "relative_intensity": 6, "raman_active": false, "kinetic_energy": "O 80%, Bi 19%"}, {"frequency_cm-1": -141, "symmetry": "B3u (∥ a)", "relative_intensity": 58, "raman_active": false, "kinetic_energy": "O 55%, Bi 42%"}, {"frequency_cm-1": -137, "symmetry": "Au", "relative_intensity": null, "raman_active": false, "kinetic_energy": "Bi 50%, O 49%"}, {"frequency_cm-1": -137, "symmetry": "B2u (∥ b)", "relative_intensity": 73, "raman_active": false, "kinetic_energy": "O 66%, Bi 34%"}, {"frequency_cm-1": -62, "symmetry": "B1u (∥ c)", "relative_intensity": 16, "raman_active": false, "kinetic_energy": "O 51%, La 35%"}, {"frequency_cm-1": -52, "symmetry": "B3u (∥ a)", "relative_intensity": 14, "raman_active": false, "kinetic_energy": "La 65%, O 19%, Bi 16%"}, {"frequency_cm-1": -46, "symmetry": "B2u (∥ b)", "relative_intensity": 32, "raman_active": false, "kinetic_energy": "Bi 58%, O 32%"}, {"frequency_cm-1": -34, "symmetry": "B1u (∥ c)", "relative_intensity": 46, "raman_active": false, "kinetic_energy": "Bi 54%, O 29%, Ta 17%"}, {"frequency_cm-1": 36, "symmetry": "B3u (∥ a)", "relative_intensity": 0, "raman_active": false, "kinetic_energy": "Bi 84%"}, {"frequency_cm-1": 50, "symmetry": "Au", "relative_intensity": null, "raman_active": false, "kinetic_energy": "Bi 76%"}, {"frequency_cm-1": 65, "symmetry": "B2u (∥ b)", "relative_intensity": 15, "raman_active": false, "kinetic_energy": "Ta 72%, Bi 16%"}, {"frequency_cm-1": 68, "symmetry": "B3u (∥ a)", "relative_intensity": 2, "raman_active": false, "kinetic_energy": "Bi 58%, La 29%"}, {"frequency_cm-1": 75, "symmetry": "B1u (∥ c)", "relative_intensity": 2, "raman_active": false, "kinetic_energy": "Bi 52%, La 31%"}, {"frequency_cm-1": 76, "symmetry": "Au", "relative_intensity": null, "raman_active": false, "kinetic_energy": "Ta 43%, La 32%"}, {"frequency_cm-1": 88, "symmetry": "B2u (∥ b)", "relative_intensity": 3, "raman_active": false, "kinetic_energy": "Ta 58%, Bi 17%"}, {"frequency_cm-1": 97, "symmetry": "Au", "relative_intensity": null, "raman_active": false, "kinetic_energy": "La 43%, Bi 35%, O 22%"}, {"frequency_cm-1": 105, "symmetry": "B1u (∥ c)", "relative_intensity": 49, "raman_active": false, "kinetic_energy": "Bi 57%, O 39%"}, {"frequency_cm-1": 107, "symmetry": "B2u (∥ b)", "relative_intensity": 49, "raman_active": false, "kinetic_energy": "Bi 41%, La 29%, O 28%"}, {"frequency_cm-1": 113, "symmetry": "B1u (∥ c)", "relative_intensity": 1, "raman_active": false, "kinetic_energy": "Bi 37%, La 31%, Ta 16%"}, {"frequency_cm-1": 115, "symmetry": "B3u (∥ a)", "relative_intensity": 0, "raman_active": false, "kinetic_energy": "La 51%, Ta 28%"}, {"frequency_cm-1": 116, "symmetry": "B1g", "relative_intensity": null, "raman_active": true, "kinetic_energy": "O 100%"}, {"frequency_cm-1": 119, "symmetry": "B2g", "relative_intensity": null, "raman_active": true, "kinetic_energy": "O 100%"}, {"frequency_cm-1": 131, "symmetry": "B2u (∥ b)", "relative_intensity": 20, "raman_active": false, "kinetic_energy": "O 52%, Bi 41%"}, {"frequency_cm-1": 142, "symmetry": "B3u (∥ a)", "relative_intensity": 13, "raman_active": false, "kinetic_energy": "O 73%"}, {"frequency_cm-1": 165, "symmetry": "B1u (∥ c)", "relative_intensity": 40, "raman_active": false, "kinetic_energy": "Bi 60%, O 31%"}, {"frequency_cm-1": 179, "symmetry": "Ag", "relative_intensity": null, "raman_active": true, "kinetic_energy": "O 100%"}, {"frequency_cm-1": 190, "symmetry": "B3u (∥ a)", "relative_intensity": 78, "raman_active": false, "kinetic_energy": "O 77%"}, {"frequency_cm-1": 205, "symmetry": "B2u (∥ b)", "relative_intensity": 100, "raman_active": false, "kinetic_energy": "O 63%, La 18%"}, {"frequency_cm-1": 210, "symmetry": "B1u (∥ c)", "relative_intensity": 14, "raman_active": false, "kinetic_energy": "La 43%, O 34%"}, {"frequency_cm-1": 210, "symmetry": "B2g", "relative_intensity": null, "raman_active": true, "kinetic_energy": "O 100%"}, {"frequency_cm-1": 223, "symmetry": "B1u (∥ c)", "relative_intensity": 16, "raman_active": false, "kinetic_energy": "Ta 50%, O 34%"}, {"frequency_cm-1": 234, "symmetry": "Au", "relative_intensity": null, "raman_active": false, "kinetic_energy": "O 77%"}, {"frequency_cm-1": 235, "symmetry": "B2u (∥ b)", "relative_intensity": 16, "raman_active": false, "kinetic_energy": "O 55%, Ta 26%"}, {"frequency_cm-1": 237, "symmetry": "B1u (∥ c)", "relative_intensity": 16, "raman_active": false, "kinetic_energy": "Ta 37%, O 33%, Bi 21%"}, {"frequency_cm-1": 249, "symmetry": "Au", "relative_intensity": null, "raman_active": false, "kinetic_energy": "O 44%, Ta 33%, Bi 19%"}, {"frequency_cm-1": 253, "symmetry": "B3u (∥ a)", "relative_intensity": 0, "raman_active": false, "kinetic_energy": "O 85%"}, {"frequency_cm-1": 279, "symmetry": "B3u (∥ a)", "relative_intensity": 66, "raman_active": false, "kinetic_energy": "O 65%, Ta 21%"}, {"frequency_cm-1": 288, "symmetry": "B1u (∥ c)", "relative_intensity": 15, "raman_active": false, "kinetic_energy": "O 68%, La 18%"}, {"frequency_cm-1": 292, "symmetry": "B3g", "relative_intensity": null, "raman_active": true, "kinetic_energy": "O 100%"}, {"frequency_cm-1": 317, "symmetry": "B3g", "relative_intensity": null, "raman_active": true, "kinetic_energy": "O 100%"}, {"frequency_cm-1": 346, "symmetry": "Ag", "relative_intensity": null, "raman_active": true, "kinetic_energy": "O 100%"}, {"frequency_cm-1": 355, "symmetry": "Ag", "relative_intensity": null, "raman_active": true, "kinetic_energy": "O 100%"}, {"frequency_cm-1": 359, "symmetry": "B1u (∥ c)", "relative_intensity": 14, "raman_active": false, "kinetic_energy": "O 64%, Ta 33%"}, {"frequency_cm-1": 364, "symmetry": "B3u (∥ a)", "relative_intensity": 8, "raman_active": false, "kinetic_energy": "O 93%"}, {"frequency_cm-1": 370, "symmetry": "B1g", "relative_intensity": null, "raman_active": true, "kinetic_energy": "O 100%"}, {"frequency_cm-1": 375, "symmetry": "B3g", "relative_intensity": null, "raman_active": true, "kinetic_energy": "O 100%"}, {"frequency_cm-1": 401, "symmetry": "B2g", "relative_intensity": null, "raman_active": true, "kinetic_energy": "O 100%"}, {"frequency_cm-1": 426, "symmetry": "B3g", "relative_intensity": null, "raman_active": true, "kinetic_energy": "O 100%"}, {"frequency_cm-1": 428, "symmetry": "B1u (∥ c)", "relative_intensity": 50, "raman_active": false, "kinetic_energy": "O 95%", "motion": "stretches Ta–O"}, {"frequency_cm-1": 435, "symmetry": "B2u (∥ b)", "relative_intensity": 3, "raman_active": false, "kinetic_energy": "O 93%", "motion": "stretches Ta–O"}, {"frequency_cm-1": 444, "symmetry": "B2g", "relative_intensity": null, "raman_active": true, "kinetic_energy": "O 100%"}, {"frequency_cm-1": 461, "symmetry": "B3u (∥ a)", "relative_intensity": 53, "raman_active": false, "kinetic_energy": "O 99%", "motion": "stretches Ta–O"}, {"frequency_cm-1": 471, "symmetry": "Ag", "relative_intensity": null, "raman_active": true, "kinetic_energy": "O 100%"}, {"frequency_cm-1": 472, "symmetry": "Au", "relative_intensity": null, "raman_active": false, "kinetic_energy": "O 98%", "motion": "stretches Ta–O"}, {"frequency_cm-1": 490, "symmetry": "Ag", "relative_intensity": null, "raman_active": true, "kinetic_energy": "O 100%"}, {"frequency_cm-1": 521, "symmetry": "B2g", "relative_intensity": null, "raman_active": true, "kinetic_energy": "O 100%"}, {"frequency_cm-1": 529, "symmetry": "B1g", "relative_intensity": null, "raman_active": true, "kinetic_energy": "O 100%", "motion": "stretches Ta–O"}, {"frequency_cm-1": 583, "symmetry": "B3g", "relative_intensity": null, "raman_active": true, "kinetic_energy": "O 100%", "motion": "stretches Ta–O"}, {"frequency_cm-1": 604, "symmetry": "B2u (∥ b)", "relative_intensity": 51, "raman_active": false, "kinetic_energy": "O 99%", "motion": "stretches Ta–O"}, {"frequency_cm-1": 629, "symmetry": "B2g", "relative_intensity": null, "raman_active": true, "kinetic_energy": "O 100%", "motion": "stretches Ta–O"}, {"frequency_cm-1": 724, "symmetry": "Ag", "relative_intensity": null, "raman_active": true, "kinetic_energy": "O 100%", "motion": "stretches Ta–O"}, {"frequency_cm-1": 889, "symmetry": "B3g", "relative_intensity": null, "raman_active": true, "kinetic_energy": "O 100%", "motion": "stretches Ta–O"}]}}, "structure": {"cell": {"a": 7.674, "b": 7.787, "c": 11.022}, "sites": [["La", "4c", 0.25, 0.25, 0.25], ["Bi", "4a", 0, 0, 0], ["Bi", "4d", 0.25, 0.25, 0.75], ["Ta", "4b", 0, 0, 0.5], ["O", "4e", 0, 0.25, 0.1284], ["O", "4e", 0, 0.25, 0.4725], ["O", "4e", 0, 0.25, 0.869], ["O", "16j", 0.1905, 0.0115, 0.6233]], "relaxed_in": "r²SCAN", "starting_structure": "a calculated one from the Materials Project"}, "ground_state": {"method": "r²SCAN", "program": "dft", "energy_above_hull_meV_per_atom": 80, "magnetic_order": "none"}, "notes_on_the_results": {"notes": ["No line or strength counts as a value, since the structure is unstable.", "The Born charges, as means over directions and each element's atoms, are 4.33 for La, 4.97 for Bi, 8.10 for Ta and −3.20 for O. A line's dipole needn't follow from the mean Born charges, since their principal values run from 3.47 to 5.12 for La, from 3.45 to 6.22 for Bi and from −6.35 to −1.62 for O.", "An imaginary frequency means that in r²SCAN the crystal would distort along that vibration. Moving the atoms along the vibration at 166i cm⁻¹ would lower the space group to Ima2.", "The remaining notes are on the crystal's structure and ground state.", "Without spin–orbit coupling, a wide gap in r²SCAN of an oxide of Bi is typically within about 10% of the measured edge of absorption."]}, "run_times": {"this_property": ["r²SCAN DFPT Γ-point phonons, permittivity and Born charges with their ground state (22 atoms, 48 k-points, further k-points of its own for the field's response): 2.0 min on 16 vCPUs (Intel Xeon)."]}}